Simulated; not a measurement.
{"formula": "TlBa2NpF8", "space_group": "I-4m2", "property": "refractive index and optical absorption", "method": {"name": "r²SCAN by independent particles, moved to HSE06's gap, without excitons, local fields, phonons or spin–orbit coupling", "program": "dft", "known_error": "We have no test on magnets, and in our tests on 54 other crystals with direct gaps over 1.2 eV, it missed the refractive index measured below the gap by 3% on average."}, "notes": ["Spin–orbit coupling, which is left out, splits a partly filled f shell, and may change the gap and this spectrum markedly.", "The onsets share the error of HSE06's gap. We have no test on such magnets, and in our tests on four magnetic dioxides of actinides HSE06 missed the measured gap by 0.3 eV on average.", "The remaining notes are on the crystal's structure and ground state.", "A partly filled 5f shell has several states in r²SCAN, and a calculation can end in one that is up to 0.1 eV per atom above the lowest, with another gap and another ranking of the magnetic orders.", "The ground state's moments on neptunium are the spins alone, without the orbital moments that spin–orbit coupling brings. The real moments on neptunium, and their order, may be quite different, or they may vanish.", "r²SCAN puts the filled 5f levels of neptunium too high and the empty ones too low, so the real gap may be much wider than r²SCAN's, as it was by 1.5 to 2 eV in our tests of three dioxides.", "With spin–orbit coupling a gap in r²SCAN is usually too narrow, so it needn't be nearer the real one than the gap without.", "r²SCAN can choose the wrong magnetic order, or give one to a crystal that really has none."], "caution": "Some of these results are doubtful; see the notes after them.", "values": {"refractive_index_at_long_wavelengths": 1.61, "electronic_permittivity": 2.59, "refractive_index_at_589_nm": 1.63, "refractive_index_at_589_nm_by_polarisation": {"across c": 1.63, "along c": 1.62}, "birefringence_at_long_wavelengths": 0.01, "birefringence_at_589_nm": 0.013, "abbe_number": 46, "onset_of_direct_absorption_at_1_per_μm_eV": 3.64, "onset_above_band_gap_eV": 0.32, "onset_of_direct_absorption_at_10_per_μm_eV": 6.82, "direct_absorption_at_589_nm_per_μm": 0, "efficiency_of_an_ideal_solar_cell_0.5_μm_thick_by_direct_absorption_percent": 0.9}, "structure": {"cell": {"a": 6.064, "c": 12.343}, "sites": [["Tl", "2a", 0, 0, 0], ["Ba", "2b", 0, 0, 0.5], ["Ba", "2c", 0, 0.5, 0.25], ["Np", "2d", 0, 0.5, 0.75], ["F", "16j", 0.2245, 0.2578, 0.6376]], "relaxed_in": "r²SCAN", "starting_structure": "a calculated one from the Alexandria database"}, "ground_state": {"method": "r²SCAN", "program": "dft", "energy_above_hull_meV_per_atom": 28, "magnetic_order": "antiferromagnetic"}, "notes_on_the_results": {"notes": ["Every transition is moved up by 1.44 eV, which makes the least direct gap 3.33 eV, as in HSE06. That is also its band gap, to within 0.02 eV.", "The transition across r²SCAN's least direct gap is forbidden or nearly so: its Kane energy 2|p|²/m is under 0.01 eV. No transition at that point up to 3.0 eV higher has a mean Kane energy of 1 eV.", "Direct absorption that is under 1 per μm, but can still matter in a thick piece, begins at the least direct gap of 3.33 eV.", "Some polarisation reaches 1 per μm at 3.42 eV, and each has done so by 4.24 eV. But they don't all reach it at once until 5.48 eV.", "Up to 10 eV, the mean ε₂, smoothed by 0.1 eV, has peaks of 0.31 at 5.5 eV, 1.4 at 7.0 eV, 1.5 at 8.0 eV and 2.0 at 8.9 eV.", "In a magnet one shift for all transitions is crude, and those within an ion's own shell, which colour many such crystals, are missing. Its magnetic order, with its orbitals, has less symmetry than the given structure, and so adds to any difference between polarisations. Domains, or warmth, would average that part out. With Tl and Np, spin–orbit coupling could lower the edge by anything from almost nothing to about 1.2 eV, and no value from this spectrum is corrected for that. If p, d or f levels of Tl and Np form a band edge, spin–orbit coupling mixes them, which can brighten a weak or forbidden transition, though not one that parity forbids, and can shrink the spread between polarisations. r²SCAN misplaces the f levels of Np, so the transitions from or to them are unreliable.", "The order of its spins splits polarisations that the given structure makes alike, so the spread of the onsets is unsure, and the birefringence may owe something to that order.", "The remaining notes are on the crystal's structure and ground state.", "A distortion to a lower symmetry strains the crystal by up to 0.3% and shifts atoms by up to 0.02 Å, which is averaged out in the structure that is given."]}, "run_times": {"this_property": ["HSE06 single point with band energies (24 atoms, 25 k-points, bands at 6 k-points, spin-polarised): 36 min on 16 vCPUs (Intel Xeon).", "HSE06 single point with band energies (24 atoms, 25 k-points, bands at 6 k-points, spin-polarised): 7.7 min on 32 vCPUs (AMD EPYC).", "PBEsol+U single point, 2 runs (24 atoms, 9 k-points, spin-polarised): 15 s to 1.7 min each on 4 vCPUs.", "PBEsol+U single point (24 atoms, 9 k-points, spin-polarised): 45 s on 16 vCPUs (Intel Xeon).", "PBEsol+U search for the lowest filling of the orbitals (24 atoms, 9 k-points, spin-polarised, light settings): 7.5 min on 4 vCPUs (Intel Xeon).", "r²SCAN single point with independent-particle optics, 2 runs (24 atoms, 98 k-points, spin-polarised): 1.7 min (1 k-point for the optics, 82 empty bands) and 22 min (133 empty bands, k·p interpolation between the k-points) on 16 vCPUs (AMD EPYC).", "Together these used 21 vCPU-hours."]}}